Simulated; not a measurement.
{"formula": "TaPd3", "space_group": "I4/mmm", "property": "vacancy", "of": {"defect": "Pd vacancy", "site": ["Pd", "2b", 0, 0, 0.5], "charge": 0}, "method": {"name": "r²SCAN supercell, relaxed in a fixed cell", "program": "dft", "known_error": "In 25 pure metals the vacancy's energy was 0.3 eV from the measured one on average and up to 1.1 eV off; no alloy or metallic compound was checked, and of magnetic compounds only two oxides, whose O vacancies were 0.3 and 0.9 eV too high."}, "notes": ["It is in a supercell of 64 atoms that repeats every 11.0 Å.", "In the compound the chemical potential of Pd is at most its element's, and wherever it is lower, the vacancy costs less by as much.", "An element's sites are numbered in the order in which the structure lists them.", "The values leave out spin–orbit coupling."], "values": {"formation_energy_with_its_atom_put_in_its_element_eV": 1.95, "the_same_with_no_atom_moved_eV": 2.08, "element_as": "fcc Pd (space group Fm-3m, ferromagnetic in r²SCAN, unlike the real metal; the moments lower it by about 10 meV per atom)", "change_of_net_moment_muB": 0.0}, "structure": {"cell": {"a": 3.894, "c": 8.007}, "sites": [["Ta", "2a", 0, 0, 0], ["Pd", "2b", 0, 0, 0.5], ["Pd", "4d", 0, 0.5, 0.25]], "relaxed_in": "r²SCAN", "starting_structure": "a measured one from the Crystallography Open Database"}, "ground_state": {"method": "r²SCAN", "program": "dft", "energy_above_hull_meV_per_atom": 0, "magnetic_order": "none"}, "notes_on_the_results": {"notes": ["Of the sites that DFT relaxed, the cheapest is Pd1.", "Relaxing moves the nearest atoms: 4 Ta by 0.03 Å inwards on average; 8 Pd by 0.06 Å inwards on average.", "A learned potential (PET-OMat) gave DFT its first guesses, and found no other low minimum by pushing the atoms around this vacancy. Also relaxed: Pd2, 0.51 eV higher (its largest move is Pd's 0.08 Å)."]}, "run_times": {"this_property": ["The learned potential PET-OMat, relaxations of a supercell with a vacancy (63 atoms, 2 defect positions): 24 s on 16 vCPUs (Intel Xeon).", "r²SCAN relaxation in a fixed cell, 3 runs (16 k-points, 4 steps): from 81 s (64 atoms) to 3.0 min (63 atoms) on 16 vCPUs, summing to 6.3 min.", "r²SCAN single point, 7 runs (63 atoms): from 26 s (16 k-points) to 4.5 min (16 k-points, spin-polarised) on 16 vCPUs, summing to 15 min.", "r²SCAN single point, 2 runs (4 atoms): 2 s (256 k-points) and 9 s (2,304 k-points) on 4 vCPUs (AMD EPYC).", "Together these used 5.8 vCPU-hours.", "Its runs, timed or not, include those on the perfect crystal, but not any shared ones behind its element's energy."]}}